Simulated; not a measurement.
{"formula": "Na2CeCoF8", "space_group": "P2/m", "property": "electric field gradients and quadrupole couplings", "method": {"name": "r²SCAN+U (U = 1 eV on Ce and 2.3 eV on Co)", "program": "dft", "known_error": "In our tests on 74 crystals, none a known magnet or with a U, 83 quadrupole couplings lay typically 10% from the measured ones, but small ones can be far off, and in four salts with nearly degenerate d orbitals Fe's Mössbauer splittings were mostly 1.6 to 3 times too large."}, "notes": ["The gradients are for atoms at rest. Vzz is the tensor's principal value of largest size. A coupling is the size of eQVzz/h, for the isotope's tabulated quadrupole moment Q (Stone, IAEA, INDC(NDS)-0833, 2021). A site's number counts its element's sites in the structure's order.", "Spin–orbit coupling is left out, which can move the gradients at and beside Ce. In our tests it moved some heavy elements' by next to nothing, and Bi's in Bi₂Se₃ by over half.", "The gradients are those of the magnetic state, whose order, uneven filling of the orbitals or slight distortion can give a site a gradient or an asymmetry that the structure's symmetry forbids. Where it makes a site's atoms differ, the largest is given. An NQR line leaves out the hyperfine field of that order, which would split it.", "The remaining notes are on the crystal's structure and ground state.", "In our tests on five chlorides and bromides, the gap in r²SCAN with a U was up to 1.5 eV too narrow. We have tested no fluoride, whose gap may be several eV too narrow.", "r²SCAN+U can choose the wrong magnetic order, or give one to a crystal that really has none."], "caution": "Some of these results are doubtful; see the notes after them.", "values": {"sites": {"Na": {"Vzz_1e21_V_per_m2": 0.59, "asymmetry": 0.83, "Vzz_axis": "along a", "isotope": "23Na", "quadrupole_coupling_size_MHz": 1.48, "highest_NQR_line_MHz": 0.819}, "Ce": {"Vzz_1e21_V_per_m2": null}, "Co": {"Vzz_1e21_V_per_m2": 4.68, "asymmetry": 0.75, "isotope": "59Co", "quadrupole_coupling_size_MHz": 47.5, "highest_NQR_line_MHz": 9.57}, "F1": {"Vzz_1e21_V_per_m2": -3.5, "asymmetry": 0.73}, "F2": {"Vzz_1e21_V_per_m2": 7.48, "asymmetry": 0.24}, "F3": {"Vzz_1e21_V_per_m2": 3.97, "asymmetry": 0.83}}}, "structure": {"cell": {"a": 3.86, "b": 7.381, "c": 5.412, "beta": 93}, "sites": [["Na", "2i", 0, 0.2784, 0], ["Ce", "1g", 0.5, 0, 0.5], ["Co", "1h", 0.5, 0.5, 0.5], ["F", "2m", 0.0049, 0, 0.261], ["F", "2n", 0.0723, 0.5, 0.2788], ["F", "4o", 0.4682, 0.2453, 0.7322]], "relaxed_in": "r²SCAN+U (U = 1 eV on Ce and 2.3 eV on Co)", "starting_structure": "a calculated one from the Alexandria database"}, "ground_state": {"method": "r²SCAN+U", "program": "dft", "energy_above_hull_meV_per_atom": 80, "magnetic_order": "antiferromagnetic"}, "notes_on_the_results": {"notes": ["In 10²¹ V/m², Vzz comes out as −13.3 (asymmetry 0.75) at Ce. That isn't given as a value, since the f shell may be partly filled, and this calculation can't be relied on for which of its orbitals are filled.", "Where the asymmetry is near 1, Vzz's sign and axis say little.", "The remaining notes are on the crystal's structure and ground state.", "The electrons with a U may settle in several states, and this is the lowest that a search found in this cell."]}, "run_times": {"this_property": ["r²SCAN+U single point with electric field gradients (24 atoms, 128 k-points, spin-polarised): 39 s on 16 vCPUs (Intel Xeon)."]}}